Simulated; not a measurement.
{"formula": "AgBiCoF6", "space_group": "P-31c", "property": "relaxed structure and formation energy", "method": {"name": "r²SCAN+U (U = 2.3 eV on Co)", "program": "dft", "known_error": "On oxides and halides with a U in our tests, it missed measured formation enthalpies by 0.03 eV per atom and volumes by 1% on average. Its competing phases and elements may have used any of our builds. Put on one zero, their energies agreed within 0.13 meV per atom in nine of ten, but about one magnetic run in fifty ended in another state."}, "notes": ["A learned potential took the relaxation's first steps, and DFT finished it. No distortion of lower symmetry was looked for, except any that an order of spins or orbitals brings, so the crystal may be unstable against one.", "The values with spin–orbit coupling rest on a further run, with no atom moved and the spins started along c. All the others leave it out. In our tests on four compounds of Pb, formation energies lay 0.12 eV per atom below measured enthalpies on average without the coupling, and 0.03 below with it.", "The hull is built from a list of measured and predicted phases of these elements, in the same method. Most of those were relaxed by a learned potential and then loosely by DFT, which in a few left the potential's cell as it was.", "The energies of the metals with a U, and of O₂, F₂ and Cl₂, each have a shift that is fitted to measured formation enthalpies.", "In our tests on fluorides of Cr and Co, the method favoured the metal's higher valence by about 0.2 eV per metal atom, which bears on the energy above the hull.", "The formation energy is relative to fcc Ag, rhombohedral Bi, Co's fitted energy and F₂'s fitted energy.", "Our list of phases has no other structure of this formula, so none was compared.", "In our tests on five chlorides and bromides, the gap in r²SCAN with a U was up to 1.5 eV too narrow. We have tested no fluoride, whose gap may be several eV too narrow.", "With spin–orbit coupling a gap in r²SCAN+U is usually too narrow, so it needn't be nearer the real one than the gap without.", "r²SCAN+U can choose the wrong magnetic order, or give one to a crystal that really has none."], "caution": "Some of these results are doubtful; see the notes after them.", "structure": {"cell": {"a": 5.863, "c": 9.275}, "sites": [["Ag", "2b", 0, 0, 0], ["Bi", "2c", "1/3", "2/3", 0.25], ["Co", "2d", "2/3", "1/3", 0.25], ["F", "12i", 0.029, 0.376, 0.6341]], "relaxed_in": "r²SCAN+U (U = 2.3 eV on Co)", "before_relaxation": {"source": "a calculated one from the Alexandria database", "space_group": "P-31c", "cell": {"a": 5.888, "c": 9.782}, "sites": [["Ag", "2b", 0, 0, 0], ["Bi", "2c", "1/3", "2/3", 0.25], ["Co", "2d", "2/3", "1/3", 0.25], ["F", "12i", 0.0282, 0.3771, 0.6372]]}}, "values": {"formation_energy_eV_per_atom": -2.126, "energy_above_hull_meV_per_atom": 97, "band_gap_eV": 3.04, "gap_is_direct": false, "least_direct_gap_eV": 3.12, "density_g_per_cm3": 5.89, "volume_Å3_per_atom": 15.34, "magnetic_order": "antiferromagnetic", "kind_of_order_is_decided_in_this_method": false, "net_moment_μB_per_formula_unit": 0.0, "formation_energy_with_spin_orbit_eV_per_atom": -2.059, "band_gap_with_spin_orbit_eV": 2.59, "dimensions_of_bonding": 3, "is_polar": false, "nearest_neighbours_Å": {"Co–F": 2.05, "Bi–F": 2.28, "Ag–F": 2.46}, "neighbours": {"Ag": "6 F at 2.46 Å [AgF₆ octahedron, angles 83 to 97°]", "Bi": "6 F at 2.28 Å [BiF₆ octahedron, angles 72 to 100°]", "Co": "6 F at 2.05 Å [CoF₆ octahedron, angles 82 to 95°]", "F": "1 Co at 2.05 Å, 1 Bi at 2.28 Å and 1 Ag at 2.46 Å"}, "shortest_distances_of_other_pairs_Å": {"Bi–Co": 3.39}, "lowest_mixture_of_other_formulas": [{"formula": "AgBi4F13", "space_group": "I-4", "share_of_atoms": 0.5, "formation_energy_eV_per_atom": -2.477, "structure_is_by_analogy": true}, {"formula": "AgCoF3", "space_group": "C2/c", "share_of_atoms": 0.417, "formation_energy_eV_per_atom": -1.889, "structure_is_from": "our own calculations"}, {"formula": "CoF2", "space_group": "P4_2/mnm", "share_of_atoms": 0.083, "formation_energy_eV_per_atom": -2.363, "structure_is_from": "the Materials Project"}], "energy_above_that_mixture_meV_per_atom": 97}, "notes_on_the_results": {"notes": ["The lowest orders that were compared lie within 1 meV per magnetic atom of each other, so in this method the crystal would order only below about 10 K, if at all, unless other pairs of spins couple more strongly.", "Through its 6 F, Ag shares corners with 6 Bi and 6 Co. Through its 6 F, Bi shares edges with 3 Co, and corners with 6 Ag. Through its 6 F, Co shares edges with 3 Bi, and corners with 6 Ag.", "The magnetic order is undecided, since the lowest states are too close to rank with confidence.", "Occupations of the d shells' natural orbitals, out of 1 for each spin, with U = 2.3 eV on Co: Co, majority 1.00 × 3, 0.99 × 2 and minority 1.00 × 2, 0.09 × 2, 0.03.", "The electrons with a U may settle in several states, and this is the lowest that a search found in this cell.", "The band gap is indirect, from a point near k = (0.65, −0.32, 0.31) to Γ. The least direct gap lies at a point near k = (0, 0, 0.07). Here k is in the reciprocal axes of the conventional cell."]}, "run_times": {"relaxation_and_ground_state": ["The learned potential PET-OMat, first guess at the structure, which DFT may not use (18 atoms): 12 s on 4 vCPUs (AMD EPYC).", "r²SCAN+U single point, 9 runs (18 atoms): from 9 s (48 k-points, light settings) to 19 s (32 k-points, spin-polarised, light settings) on 4 vCPUs (AMD EPYC), summing to 2.3 min.", "r²SCAN+U single point, 6 runs (spin-polarised): from 14 s to 26 s (both of those: 36 atoms, 32 k-points, light settings) on 16 vCPUs (AMD EPYC), summing to 1.8 min.", "r²SCAN+U search for the lowest filling of the orbitals, 2 runs (18 atoms, 12 k-points, spin-polarised, light settings): 19 to 92 s each on 4 vCPUs (AMD EPYC).", "r²SCAN+U relaxation (18 atoms, 48 k-points, spin-polarised, 8 steps): 17 s on 16 vCPUs (AMD EPYC).", "r²SCAN+U single point with band energies, 3 runs (18 atoms, 196 k-points, spin-polarised): from 21 s (bands at 15 k-points) to 30 s (bands at 51 k-points) on 16 vCPUs (AMD EPYC), summing to 75 s.", "r²SCAN+U single point with band energies (18 atoms, 24 k-points, bands at 12 k-points, spin-polarised): 27 s on 4 vCPUs (AMD EPYC).", "r²SCAN+U+SOC single point with band energies, 2 runs (18 atoms, 24 k-points): 23 s (bands at 12 k-points) and 39 s (with a search for the band edges over many further k-points) on 16 vCPUs (AMD EPYC).", "Together these used 89 vCPU-minutes."]}}